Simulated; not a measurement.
{"formula": "CdZnSe2", "space_group": "Cm", "property": "point defect", "of": {"defect": "Li on Zn's site", "site": ["Zn", "2a", 0.7485, 0, 0.2447]}, "method": {"name": "r²SCAN+rVV10 supercell at one k-point, searched from several starting structures in PBEsol, corrected for its size, and set against HSE06's band edges", "program": "VASP 6.6.1, with our DFT code for the band edges and the permittivity, and pydefect 0.10.1 for the correction", "known_error": "Twenty-four acceptors' levels were 0.26 eV from measured ones on average, and mostly too deep; formation energies were 0.5 eV off for Schottky and Frenkel pairs, nearly all in halides, and a like calculation of neutral oxygen vacancies was 0.8 eV off."}, "notes": ["Only the nearest neighbours are listed, so longer bonds may be left out.", "The remaining notes are on the crystal's structure and ground state.", "The gap in r²SCAN+rVV10 is typically 20 to 30% too narrow, by our tests."], "values": {"host_band_gap_eV": 1.85, "stable_charges": [0, -1], "transition_levels": [{"charges": "0/-1", "above_valence_band_eV": 0.06, "below_conduction_band_eV": 1.79, "kind": "shallow acceptor"}], "formation_energy_with_fermi_level_at_valence_band_top_eV": {"+1": 1.47, "0": 1.06, "-1": 1.12}, "formation_energy_with_fermi_level_in_mid_gap_eV": 0.19, "growth_for_these_energies": {"favours_the_defect": "most", "chemical_potentials_from_elements_at_0_K_eV": {"Li": -2.13, "Zn": -1.66}, "in_equilibrium_with": ["the phases into which the crystal would decompose, in its place", "elemental Se", "solid CdSe from the Materials Project", "solid Li₂Se from the Materials Project"]}}, "structure": {"cell": {"a": 13.726, "b": 4.123, "c": 7.23, "beta": 99.62}, "sites": [["Cd", "2a", 0, 0, 0], ["Cd", "2a", 0.2438, 0, 0.7335], ["Zn", "2a", 0.4926, 0, 0.484], ["Zn", "2a", 0.7485, 0, 0.2447], ["Se", "2a", 0.1949, 0, 0.0709], ["Se", "2a", 0.4381, 0, 0.7878], ["Se", "2a", 0.6731, 0, 0.5285], ["Se", "2a", 0.9295, 0, 0.3179]], "relaxed_in": "r²SCAN+rVV10", "starting_structure": "a calculated one from the Alexandria database"}, "ground_state": {"method": "r²SCAN+rVV10", "program": "our DFT code", "energy_above_hull_meV_per_atom": 10, "magnetic_order": "none"}, "notes_on_the_results": {"notes": ["Charges from +1 to −1 were calculated, in a supercell of 48 atoms whose images lie 11.0 Å apart. There, at one mean-value k-point, away from Γ, VASP relaxed eight defect structures with PBEsol, and then, with r²SCAN+rVV10, the best at each charge that the defect held. A relaxation stops, often at its first step in the second functional, once it is predicted to gain under 4 meV more in the first or 8 meV in the second, and that gain is counted. One that runs out of steps may have up to 50 meV left. The size correction (after Kumagai and Oba) uses a static permittivity of 9.7 to 9.8 by axis. Of two sites it is on the one that is lowest at a charge of −1, by 0.00 eV in PBEsol. Its other charges were started only there, and on another site its levels may differ.", "Aligned by the mean electrostatic potential, HSE06's valence-band top lies 0.29 eV below r²SCAN+rVV10's, and its conduction-band bottom 0.25 eV above r²SCAN+rVV10's, whose gap is 1.30 eV with the supercell's settings. Unless it is said below, a deep level stays put while those edges move, so its depth changes by that edge's shift.", "The level (0/−1) is shallow: no deeper state of its hole was found by a search that began in PBEsol, and a hydrogen-like model with a calculated band mass of 0.4 free-electron masses binds it by roughly 0.057 eV. No positive state was found to be stable in the gap (though the crossing (+1/−1) lies only 0.18 eV inside the valence band).", "At a charge of −1, it has 4 Se at 2.46 to 2.50 Å, where Zn had 4 Se at 2.46 Å.", "At a charge of +1 it or the atoms near it can rearrange, but the best such structure that was found misses being stable by 0.41 eV where it comes nearest: it has 4 Se at 2.37 to 2.54 Å, where Zn had 4 Se at 2.46 Å, and lies 0.6 Å off the site, and 2 Se atoms have moved 0.7 to 0.9 Å off their sites.", "These energies put the crystal 10 meV per atom above its competing phases of other formulas, which is within the functional's error, so it is taken as level with them, which narrows the chemical potentials' range or fixes them.", "With the Fermi level less than 0.73 eV below the conduction-band bottom its energy is below zero, so it would form until it had pushed the Fermi level back.", "The remaining notes are on the crystal's structure and ground state.", "Another structure of this formula, one built by analogy in space group I-42d, lies 5 meV per atom below the crystal."]}, "run_times": {"this_property": ["Our DFT code, r²SCAN single point, 2 runs (8 atoms): 9 s (48 k-points) and 24 s (200 k-points) on 4 vCPUs (AMD EPYC).", "Our DFT code, r²SCAN single point with band energies, 3 runs (8 atoms): from 8 s (48 k-points, bands at 5 k-points) to 26 s (48 k-points, bands at 108 k-points) on 4 vCPUs (AMD EPYC), summing to 51 s.", "Our DFT code, HSE06 single point (8 atoms, 80 k-points): 1.8 min on 16 vCPUs (AMD EPYC).", "Our DFT code, r²SCAN DFPT Γ-point phonons, permittivity and Born charges with their ground state (8 atoms, 128 k-points, 363-point k-mesh for the density and further k-points of its own for the field's response): 2.2 min on 16 vCPUs (AMD EPYC).", "pydefect, finite-size charge corrections, 7 runs: 2 to 3 s each on 4 vCPUs (Intel Xeon), summing to 15 s.", "Its runs, timed or not, include those on the perfect crystal, and any on an element, but not those behind its hull of competing phases."]}}